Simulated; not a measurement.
{"formula": "Co2MnTi3(PO4)6", "space_group": "P1", "property": "effective masses", "method": {"name": "r²SCAN+U without spin–orbit coupling or phonons, as the bare bands' conductivity masses, averaged over each edge's carriers at 300 K", "program": "The DFT code and BoltzTraP2 26.3.1"}, "notes": ["A carrier's mass is the harmonic mean over directions.", "The distance to the next band is the least at one k-point, among the states within 0.1 eV of the edge.", "The moments are held in their order, which a real crystal may have lost at 300 K. Another order, even of nearly the same energy, can halve or double a heavy mass.", "Values are capped at 50 mₑ. A heavier mass is only rough, and the interpolation's noise can make it far too light.", "These masses can depend strongly on the U, and with the same U two codes differed by a quarter in one of our tests. Real carriers in such a crystal may hop as small polarons, which are left out.", "The remaining notes are on the crystal's structure and ground state.", "In our tests on oxides, the gap in r²SCAN with a U missed measured ones by 0.5 eV on average, and was about as often too wide as too narrow.", "r²SCAN+U can choose the wrong magnetic order, or give one to a crystal that really has none.", "With a U, an order of the d orbitals can distort a crystal far more than it really does."], "caution": "Some of these results are doubtful; see the notes after them.", "values": {"electron_mass_mₑ": 34, "electron_masses_by_direction_mₑ": {"at 2° from [111]": 19, "at 23° from the normal to the bc plane": "over 50", "at 6° from [01−1]": "over 50"}, "electron_density_of_states_mass_mₑ": 12, "effective_density_of_conduction_states_at_300_K_per_cm3": 1.1e+21, "distance_to_the_next_conduction_band_of_its_spin_eV": 0.0, "hole_mass_mₑ": "over 50", "hole_masses_by_direction_mₑ": {"at 21° from the normal to the ac plane": "over 50", "at 7° from [10−1]": "over 50", "along [111]": "over 50"}, "hole_density_of_states_mass_mₑ": 21, "effective_density_of_valence_states_at_300_K_per_cm3": 2.4e+21, "distance_to_the_next_valence_band_of_its_spin_eV": 0.0}, "structure": {"cell": {"a": 8.459, "b": 8.462, "c": 8.462, "alpha": 61.05, "beta": 61.16, "gamma": 61.14}, "sites": [["Co", "1a", 0, 0, 0], ["Co", "1a", 0.5, 0.4993, 0.4979], ["Mn", "1a", 0.1427, 0.1432, 0.1393], ["Ti", "1a", 0.3508, 0.3528, 0.3496], ["Ti", "1a", 0.644, 0.645, 0.6418], ["Ti", "1a", 0.8548, 0.8555, 0.8533], ["P", "1a", 0.0444, 0.4588, 0.7396], ["P", "1a", 0.2443, 0.9481, 0.5457], ["P", "1a", 0.4566, 0.743, 0.0416], ["P", "1a", 0.5473, 0.2454, 0.9457], ["P", "1a", 0.7419, 0.0455, 0.4547], ["P", "1a", 0.9463, 0.5468, 0.2429], ["O", "1a", 0.0008, 0.62, 0.8071], ["O", "1a", 0.0402, 0.2684, 0.8939], ["O", "1a", 0.0844, 0.9426, 0.7424], ["O", "1a", 0.1151, 0.4923, 0.3073], ["O", "1a", 0.1833, 0.9711, 0.3962], ["O", "1a", 0.2422, 0.4437, 0.581], ["O", "1a", 0.2667, 0.8985, 0.0364], ["O", "1a", 0.3087, 0.1167, 0.4918], ["O", "1a", 0.3983, 0.1855, 0.966], ["O", "1a", 0.4056, 0.7518, 0.5766], ["O", "1a", 0.4395, 0.5851, 0.2396], ["O", "1a", 0.492, 0.3094, 0.1148], ["O", "1a", 0.5244, 0.6553, 0.8889], ["O", "1a", 0.5796, 0.4068, 0.7499], ["O", "1a", 0.5841, 0.2437, 0.4387], ["O", "1a", 0.6183, 0.8099, 0.9985], ["O", "1a", 0.6537, 0.8932, 0.5215], ["O", "1a", 0.7433, 0.0846, 0.9421], ["O", "1a", 0.7506, 0.5777, 0.4047], ["O", "1a", 0.809, 0.001, 0.6166], ["O", "1a", 0.8918, 0.5276, 0.6509], ["O", "1a", 0.8964, 0.0419, 0.2642], ["O", "1a", 0.9414, 0.7434, 0.0828], ["O", "1a", 0.9675, 0.398, 0.1825]], "relaxed_in": "r²SCAN+U (U = 2.3 eV on Co, 1.7 eV on Mn and 1.4 eV on Ti)", "starting_structure": "a calculated one from the Materials Project"}, "ground_state": {"method": "r²SCAN+U", "program": "dft", "energy_above_hull_meV_per_atom": 29, "magnetic_order": "antiferromagnetic"}, "notes_on_the_results": {"notes": ["Electrons: 18.9 mₑ at 2° from [111], 55 at 23° from the normal to the bc plane and 58 at 6° from [01−1], with a harmonic mean of 33.9. Their density-of-states mass, with all bands and valleys, is 12.4 mₑ. At the edge's own wavevector, the next band of its spin lies 0.08 eV higher. Among the states within 0.1 eV of the edge, that vertical distance falls to zero.", "Holes: 120 mₑ at 21° from the normal to the ac plane, 150 at 7° from [10−1] and 29000 along [111], with a harmonic mean of 200. Their density-of-states mass, with all bands and valleys, is 20.9 mₑ. At the edge's own wavevector, the next band of its spin lies 0.03 eV lower. Among the states within 0.1 eV of the edge, that vertical distance falls to zero.", "The gap of these bands, 1.17 eV, is well under HSE06's, 2.14, but HSE06 can overstate the gaps of such compounds, so either may be the nearer.", "The magnetic cell is twice as large as the crystal's primitive cell. That folds the bands, so the next band can be the same one, brought from another wavevector.", "The interpolation failed our checks on a uniform k-mesh of 75 points, so these masses are from one of 196, with any finer points near the band edges.", "The remaining notes are on the crystal's structure and ground state.", "The crystal's structure is within 0.1 Å of space group R3.", "The crystal's relaxation began in space group R3 with 36 atoms in the primitive cell, and didn't keep that symmetry."], "on_the_method": {"known_error": "We have no test on magnets or on bands as narrow as its electrons' and holes', whose masses depend strongly on the functional and the U, and whose real carriers often hop as small polarons."}}, "run_times": {"this_property": ["r²SCAN+U single point with band energies, 14 runs (72 atoms, 60 k-points, spin-polarised): from 5.0 min (bands at 38 k-points) to 16 min (bands at 229 k-points) on 16 vCPUs (AMD EPYC), summing to 2.4 h.", "BoltzTraP2, band interpolation and Boltzmann transport, 2 runs (72 atoms, 30 bands): 5 s (96 irreducible k-points) and 16 s (581 irreducible k-points) on 4 vCPUs (AMD EPYC).", "Together these used 38 vCPU-hours."]}}